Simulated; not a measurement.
{"formula": "SrLaCuTe3", "space_group": "Cmcm", "property": "band gap", "method": {"name": "HSE06, without phonons or spin–orbit coupling, but for the values that name the coupling", "program": "dft", "known_error": "In our tests on 80 compounds of Cu or Ag, HSE06 missed the measured gap by 0.35 eV on average, and was usually too narrow."}, "notes": ["HSE06's band edges were sought on its k-mesh, at points where the ground state's bands lie at or near their edges, and where its own levels pointed to a narrower gap. So a place that symmetry doesn't fix is usually taken from those bands, and is only rough.", "The change that spin–orbit coupling makes to the gap is from HSE06 made self-consistent with it.", "Coordinates of k are in the reciprocal axes of the conventional cell."], "values": {"band_gap_eV": 1.36, "gap_type": "indirect", "valence_top_at": "Γ", "conduction_bottom_at": "zone-boundary point k = (0, 1, 0)", "least_direct_gap_eV": 1.69, "least_direct_gap_at": "near k = (0, 0.74, 0)", "band_gap_with_spin_orbit_eV": 1.15, "least_direct_gap_with_spin_orbit_eV": 1.5}, "structure": {"cell": {"a": 4.43, "b": 14.425, "c": 11.858}, "sites": [["Sr", "4c", 0, 0.2481, 0.25], ["La", "4a", 0, 0, 0], ["Cu", "4c", 0, 0.5302, 0.25], ["Te", "4c", 0, 0.9219, 0.25], ["Te", "8f", 0, 0.3545, 0.5773]], "relaxed_in": "r²SCAN+rVV10", "starting_structure": "a calculated one from the Open Quantum Materials Database"}, "ground_state": {"method": "r²SCAN+rVV10", "program": "dft", "energy_above_hull_meV_per_atom": 39, "band_gap_eV": 1.07, "band_gap_with_spin_orbit_eV": 0.9, "magnetic_order": "none"}, "run_times": {"this_property": ["HSE06 single point with band energies, 2 runs (12 atoms): 30 s (12 k-points, bands at 1 k-point) and 63 s (48 k-points, bands at 3 k-points) on 16 vCPUs (AMD EPYC).", "HSE06+SOC single point with band energies (12 atoms, 12 k-points, bands at 1 k-point): 82 s on 32 vCPUs (AMD EPYC).", "Together these used 69 vCPU-minutes."]}}